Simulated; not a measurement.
{"formula": "Cs3SrMn2F9", "space_group": "P-3m1", "property": "orbital make-up of the electronic states", "method": {"name": "r²SCAN+U (U = 1.7 eV on Mn), with Löwdin's projections of the states", "program": "our DFT code", "known_error": "In our tests on eleven compounds of Cr to Ni, VASP's U, which acts on other orbitals than our DFT code's, gave the d states 1 to 9 points more of the valence edge, in one made the lowest empty state another band's, and moved the d states' centre up by up to 0.4 eV and the anion's p down by up to 0.6 in the five where those were compared, while another choice of orbitals often changes a share by 10 to 60% of itself."}, "notes": ["Our DFT code projects the states on free atoms' orbitals, made orthogonal by Löwdin's method, and our own script averages over energy, so counts and shares are approximate.", "A shell's centre is the mean energy of the middle 80% of its filled states, over all its element's atoms, and its marks are the means around their 10% and 90% points. Its count includes its share of the bonds, so a formally empty shell has one too.", "What a shell has below the lowest energy that is counted, as in the 2s bands of N, O and F, is left out, so its count can be short.", "Energies are from the valence-band top, and states are counted down to −12 eV, or −17 for Cs 5p. A shell may have gaps between its marks, so its centre is a mean and needn't be a level. Weight in a distant band can pull a mark far out, and the centre too.", "The U lowers the filled states of the shell that it acts on and raises the empty ones, so these figures depend on its size.", "The shares of the highest filled and the lowest empty state are means over any states that are degenerate with them. Those within 0.3 eV can differ, since a flatter band nearby can outweigh that state.", "The empty d shell of Sr is projected on for the shares, and not for the counts.", "The empty d shell of Cs isn't projected on, so the other atoms' shares take in part of that weight.", "The d shell of Sr is wide enough to take in part of the neighbours' states, so its weight in the filled states can be too high.", "These states are calculated without spin–orbit coupling, which would split Cs 5p.", "The remaining notes are on the crystal's structure and ground state.", "In our tests on five chlorides and bromides, the gap in r²SCAN with a U was up to 1.5 eV too narrow. We have tested no fluoride, whose gap may be several eV too narrow.", "r²SCAN+U can choose the wrong magnetic order, or give one to a crystal that really has none."], "caution": "Some of these results are doubtful; see the notes after them.", "values": {"filled_shells": {"Cs 5p": {"electrons_per_atom": 5.9, "centre_eV": -6.87, "lower_mark_eV": -7.2, "upper_mark_eV": -5.5}, "Mn 3d": {"electrons_per_atom": 5.1, "centre_eV": -1.48, "lower_mark_eV": -4.4, "upper_mark_eV": 0.0}, "F 2p": {"electrons_per_atom": 5.8, "centre_eV": -3.42, "lower_mark_eV": -4.7, "upper_mark_eV": -2.5}}, "shares_within_0.3_eV_of_the_valence_band_top_percent": {"Mn 3d": 70, "F 2p": 27, "the rest": 3}, "shares_within_0.3_eV_of_the_conduction_band_bottom_percent": {"F 2p": 2, "the rest": 97}, "shares_of_the_highest_filled_state_percent": {"Mn 3d": 70, "F 2p": 28, "Sr 4d": 1, "the rest": 2}, "shares_of_the_lowest_empty_state_percent": {"F 2p": 1, "the rest": 99}}, "structure": {"cell": {"a": 6.304, "c": 7.748}, "sites": [["Cs", "1a", 0, 0, 0], ["Cs", "2d", "1/3", "2/3", 0.3277], ["Sr", "1b", 0, 0, 0.5], ["Mn", "2d", "1/3", "2/3", 0.845], ["F", "3e", 0.5, 0, 0], ["F", "6i", 0.1769, 0.8231, 0.6823]], "relaxed_in": "r²SCAN+U (U = 1.7 eV on Mn)", "starting_structure": "a calculated one from the Alexandria database"}, "ground_state": {"method": "r²SCAN+U", "program": "our DFT code", "energy_above_hull_meV_per_atom": 11, "magnetic_order": "antiferromagnetic"}, "notes_on_the_results": {"notes": ["The highest energy at which Cs 5p holds most of the states is −6.44 eV, and the next band begins 1.15 eV above that.", "The rest of the states lies in shells that aren't named, such as most elements' outer s, or in no orbital, as between the atoms. At the conduction-band bottom it is so large that the named shells are a poor description. Most metals' empty p shells aren't projected on, so their neighbours' counts and shares take in part of that weight.", "The remaining notes are on the crystal's structure and ground state.", "In rougher runs, whose k-points may differ, another magnetic order lies only 3.0 meV per Mn above the one that is given, and has a gap in r²SCAN+U that is about 0.3 eV narrower."]}, "run_times": {"this_property": ["Our DFT code, r²SCAN+U single point with density of states, 2 runs (15 atoms, 100 k-points, 700-point k-mesh for the density of states, spin-polarised): 74 to 90 s each on 16 vCPUs (Intel Xeon).", "Of these, the runs added for the analysis of the shells (methods run: r²SCAN+U) used 20 vCPU-minutes.", "Of these, the runs added for the analysis of the band edges (methods run: r²SCAN+U) used 24 vCPU-minutes.", "A calculation may also rest on runs that weren't added for it."]}}